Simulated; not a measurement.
{"formula": "CaPtGa2", "space_group": "Cmcm", "property": "surface energy and work function", "of": {"face": "(0 1 0)", "termination": "Ca, with 2 Ga at 0.76 Å beneath it as cut"}, "method": {"name": "r²SCAN on a slab", "program": "dft", "known_error": "In our r²SCAN tests, work functions were 0.2 eV too low on average and up to 0.7 (37 faces of 16 crystals), and five elements' mean surface energies within 21% of measurement; compounds' are untested."}, "notes": ["The surface stress is rough: in our test on one face of a metal, it went from 0.8 to 1.9 N/m with the mesh and the thickness.", "The cut breaks 26.9 Ca–Ga (3.36 Å), 6.7 Ca–Pt (2.90 Å) and 6.7 Ga–Ga (3.08 Å) bonds per nm², for the two new faces together.", "The slab is bare and stoichiometric. A learned potential (PET-OMat) chose its cut and starting positions, from which r²SCAN relaxed it. A reconstruction may have been missed, and no other thickness was tried.", "The values leave out spin–orbit coupling."], "structure": {"cell": {"a": 4.259, "b": 10.263, "c": 6.984}, "sites": [["Ca", "4c", 0, 0.0712, 0.25], ["Pt", "4c", 0, 0.7889, 0.25], ["Ga", "8f", 0, 0.3547, 0.0553]], "relaxed_in": "r²SCAN", "starting_structure": "a calculated one from the Materials Cloud three-dimensional crystals database, as copied in the data set Massive Atomic Diversity", "slab": {"atoms": 24, "thickness_A": 15.4, "surface_cell": {"a": 4.26, "b": 6.98, "gamma": 90.0}}}, "values": {"surface_energy_J_per_m2": 0.9, "work_function_eV": 2.75, "tensile_surface_stress_averaged_over_directions_N_per_m": 0.4, "outer_atoms_move_out_from_slab_middle_A": {"Ca": -0.13}}, "ground_state": {"method": "r²SCAN", "program": "dft", "energy_above_hull_meV_per_atom": 0, "magnetic_order": "none"}, "run_times": {"this_property": ["The learned potential PET-OMat, first guess at the structure, which DFT may not use (8 atoms): 10 s on 4 vCPUs (AMD EPYC).", "The learned potential PET-OMat, screening and relaxations of candidate slabs, 3 runs (at most 112 atoms): from 34 s (1 face) to 3.9 min (13 faces) on 16 vCPUs (AMD EPYC), summing to 5.4 min.", "r²SCAN relaxation in a fixed cell, 3 runs (cell with vacuum, 5 steps): from 40 s (16 atoms, 81 k-points) to 58 s (24 atoms, 54 k-points) on 16 vCPUs (Intel Xeon), summing to 2.6 min.", "r²SCAN single point, 6 runs: from 16 s (8 atoms, 1,352 k-points) to 93 s (24 atoms, 91 k-points, cell with vacuum) on 16 vCPUs (Intel Xeon), summing to 5.0 min.", "Together these used 3.5 vCPU-hours.", "These runs were for 3 cuts of its faces together."]}}